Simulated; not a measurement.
{"formula": "La2CoRh3As4", "space_group": "P-4m2", "property": "electric field gradients and quadrupole couplings", "method": {"name": "r²SCAN", "program": "dft", "known_error": "In our tests on 74 crystals, none a known magnet or with a U, 83 quadrupole couplings lay typically 10% from the measured ones, but small ones can be far off, and in four salts with nearly degenerate d orbitals Fe's Mössbauer splittings were mostly 1.6 to 3 times too large."}, "notes": ["The gradients are for atoms at rest. Vzz is the tensor's principal value of largest size. A coupling is the size of eQVzz/h, for the isotope's tabulated quadrupole moment Q (Stone, IAEA, INDC(NDS)-0833, 2021). A site's number counts its element's sites in the structure's order.", "The gradients are those of the magnetic state, whose order, uneven filling of the orbitals or slight distortion can give a site a gradient or an asymmetry that the structure's symmetry forbids. Where it makes a site's atoms differ, the largest is given. An NQR line leaves out the hyperfine field of that order, which would split it.", "The remaining notes are on the crystal's structure and ground state.", "r²SCAN puts the magnetic metals Cr, Fe and Co too low in energy beside many of their compounds, so one that has been made can seem unstable, most of all where that element is among its competing phases.", "r²SCAN can give a metal moments that are too large, or that the real one lacks, and can choose the wrong order."], "caution": "Some of these results are doubtful; see the notes after them.", "values": {"sites": {"La": {"Vzz_1e21_V_per_m2": -0.91, "asymmetry": 0.35, "isotope": "139La", "quadrupole_coupling_size_MHz": 4.52, "highest_NQR_line_MHz": 0.956}, "Co": {"Vzz_1e21_V_per_m2": -2.05, "asymmetry": 0.0, "isotope": "59Co", "quadrupole_coupling_size_MHz": 20.8, "highest_NQR_line_MHz": 4.46}, "Rh1": {"Vzz_1e21_V_per_m2": -2.37, "asymmetry": 0.0}, "Rh2": {"Vzz_1e21_V_per_m2": -3.22, "asymmetry": 0.13}, "As1": {"Vzz_1e21_V_per_m2": -9.31, "asymmetry": 0.0, "Vzz_axis": "along c", "isotope": "75As", "quadrupole_coupling_size_MHz": 70.0, "highest_NQR_line_MHz": 35.0}, "As2": {"Vzz_1e21_V_per_m2": -9.92, "asymmetry": 0.0, "Vzz_axis": "along c", "isotope": "75As", "quadrupole_coupling_size_MHz": 74.6, "highest_NQR_line_MHz": 37.3}, "As3": {"Vzz_1e21_V_per_m2": -1.35, "asymmetry": 0.53, "Vzz_axis": "at right angles to c", "isotope": "75As", "quadrupole_coupling_size_MHz": 10.1, "highest_NQR_line_MHz": 5.3}}}, "structure": {"cell": {"a": 4.34, "c": 9.783}, "sites": [["La", "2g", 0, 0.5, 0.2521], ["Co", "1a", 0, 0, 0], ["Rh", "1b", 0.5, 0.5, 0], ["Rh", "2g", 0, 0.5, 0.6168], ["As", "1c", 0.5, 0.5, 0.5], ["As", "1d", 0, 0, 0.5], ["As", "2g", 0, 0.5, 0.8722]], "relaxed_in": "r²SCAN", "starting_structure": "a calculated one from the Alexandria database"}, "ground_state": {"method": "r²SCAN", "program": "dft", "energy_above_hull_meV_per_atom": 33, "magnetic_order": "antiferromagnetic"}, "notes_on_the_results": {"notes": ["By Löwdin's projections, As1's p orbital along the axis of Vzz holds 1.27 electrons, and the two across it 1.10 each on average; As2's p orbital along the axis of Vzz holds 1.27 electrons, and the two across it 1.10 each on average; As3's p orbital along the axis of Vzz holds 1.23 electrons, and the two across it 1.25 each on average. These counts move charge from anions to cations, so they compare only between sites with like neighbours, and to about 0.03 electron. In our tests an imbalance of under 0.2 electron followed the gradient poorly.", "At La, Co, Rh1 and Rh2, a coarser mesh of k-points may change the gradient by up to a quarter, or by 0.04 × 10²¹ V/m² where it is small."]}, "run_times": {"this_property": ["r²SCAN single point with electric field gradients, 2 runs (20 atoms, spin-polarised): 92 s (243 k-points) and 2.7 min (512 k-points) on 16 vCPUs (AMD EPYC).", "r²SCAN single point (20 atoms, 256 k-points, spin-polarised): 2.2 min on 16 vCPUs (AMD EPYC).", "Together these used 1.7 vCPU-hours."]}}